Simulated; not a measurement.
{"formula": "BaCm(CO3)2F", "space_group": "R-3m", "property": "refractive index and optical absorption", "method": {"name": "r²SCAN by independent particles, moved to HSE06's gap, without excitons, local fields, phonons or spin–orbit coupling", "program": "dft", "known_error": "We have no test on magnets, and in our tests on 54 other crystals with direct gaps over 1.2 eV, it missed the refractive index measured below the gap by 3% on average."}, "notes": ["Spin–orbit coupling, which is left out, narrows the band gap by an estimated 0.56 eV, and may move the onsets by as much.", "The onsets share the error of HSE06's gap. We have no test on such magnets, and in our tests on four magnetic dioxides of actinides HSE06 missed the measured gap by 0.3 eV on average.", "The remaining notes are on the crystal's structure and ground state.", "Nearly all the compounds of Cm from which the hull is built are copies of like elements' compounds, so a missing competing phase is likelier than usual.", "The gap in r²SCAN is typically 20 to 30% too narrow, by our tests.", "With spin–orbit coupling a gap in r²SCAN is usually too narrow, so it needn't be nearer the real one than the gap without.", "r²SCAN can choose the wrong magnetic order, or give one to a crystal that really has none."], "caution": "The crystal's structure or ground state is in some doubt; see the notes after the results.", "structure": {"cell": {"a": 5.036, "c": 37.96}, "sites": [["Ba", "3a", 0, 0, 0], ["Ba", "3b", 0, 0, 0.5], ["Cm", "6c", 0, 0, 0.245], ["C", "6c", 0, 0, 0.1069], ["C", "6c", 0, 0, 0.374], ["O", "18h", 0.1469, 0.8531, 0.106], ["O", "18h", 0.1472, 0.8528, 0.3731], ["F", "6c", 0, 0, 0.1843]], "relaxed_in": "r²SCAN", "starting_structure": "a guess, made by putting other elements into another crystal's structure, with its cell estimated from like compounds, by learned potentials and a fit to DFT's volumes"}, "values": {"refractive_index_at_long_wavelengths": 1.73, "electronic_permittivity": 2.99, "refractive_index_at_589_nm": 1.74, "refractive_index_at_589_nm_by_polarisation": {"across c": 1.79, "along c": 1.65}, "birefringence_at_long_wavelengths": 0.131, "birefringence_at_589_nm": 0.138, "abbe_number": 69, "onset_of_direct_absorption_at_1_per_μm_eV": 6.4, "onset_above_band_gap_eV": 0.22, "onset_of_direct_absorption_at_10_per_μm_eV": 7.85, "direct_absorption_at_589_nm_per_μm": 0, "efficiency_of_an_ideal_solar_cell_0.5_μm_thick_by_direct_absorption_percent": 0.0}, "ground_state": {"method": "r²SCAN", "program": "dft", "energy_above_hull_meV_per_atom": 0, "magnetic_order": "antiferromagnetic"}, "notes_on_the_results": {"notes": ["Every transition is moved up by 1.91 eV, which makes the least direct gap 6.19 eV, as in HSE06. That is also its band gap.", "The transition across r²SCAN's least direct gap is forbidden or nearly so: its Kane energy 2|p|²/m is under 0.01 eV. The first transition at that point whose mean Kane energy is 1 eV or more lies 2.03 eV higher.", "Some polarisation reaches 1 per μm at 6.37 eV, and at 6.54 eV all of them do, a spread of 0.17 eV. By axis, it is first reached at 6.39 eV across c and 6.54 eV along c.", "Up to 13 eV, the mean ε₂, smoothed by 0.1 eV, has peaks of 0.31 at 6.8 eV, 5.0 at 9.8 eV and 3.2 at 11.4 eV.", "In a magnet one shift for all transitions is crude, and those within an ion's own shell, which colour many such crystals, are missing. Local fields, which are strong in a molecule or a molecular ion, would lower the index most along its bonds, and can halve the birefringence, though they hardly changed a carbonate's. If p, d or f levels of Cm form a band edge, spin–orbit coupling mixes them, which can brighten a weak or forbidden transition, though not one that parity forbids, and can shrink the spread between polarisations. r²SCAN misplaces the f levels of Cm, so the transitions from or to them are unreliable.", "The remaining notes are on the crystal's structure and ground state.", "The ground state's band edges weren't searched for again with spin–orbit coupling, so its gap with that may be too wide."]}, "run_times": {"this_property": ["HSE06 single point with band energies (44 atoms, 12 k-points, bands at 9 k-points, spin-polarised): 16 min on 16 vCPUs (Intel Xeon).", "r²SCAN single point with independent-particle optics, 2 runs (44 atoms, 98 k-points, spin-polarised): 2.2 min (1 k-point for the optics, 141 empty bands) and 2.7 h (191 empty bands, k·p interpolation between the k-points) on 16 vCPUs (Intel Xeon).", "Together these used 48 vCPU-hours."]}}